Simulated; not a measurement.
{"formula": "NiTe", "space_group": "R-3m", "property": "relaxed structure and formation energy", "method": {"name": "r²SCAN+rVV10", "program": "dft", "known_error": "On layered crystals in our tests, it missed measured formation enthalpies by 0.08 eV per atom and volumes by 1.9% on average. Its competing phases and elements may have used any of our builds. Put on one zero, their energies agreed within 0.13 meV per atom in nine of ten, but about one magnetic run in fifty ended in another state."}, "notes": ["A learned potential took the relaxation's first steps, and DFT finished it. No distortion of lower symmetry was looked for, except any that an order of spins or orbitals brings, so the crystal may be unstable against one.", "The values with spin–orbit coupling rest on a further run, with no atom moved. All the others leave it out.", "The hull is built from a list of measured and predicted phases of these elements, in the same method. Most of those were relaxed by a learned potential and then loosely by DFT, which in a few left the potential's cell as it was.", "In our tests the cohesive energies of 22 transition metals missed by 0.4 eV per atom on average, and a compound carries its elements' errors in proportion.", "The states at the Fermi level are averaged over about 0.1 eV.", "The formation energy is relative to ferromagnetic fcc Ni and trigonal Te.", "A real form can lie above another if it is made at high pressure or temperature. DFT can also misrank two forms, as r²SCAN puts rutile above anatase, and hcp Co above bcc."], "values": {"formation_energy_eV_per_atom": -0.182, "energy_above_hull_meV_per_atom": 26, "cohesive_energy_eV_per_atom": 3.89, "band_gap_eV": 0.0, "states_at_fermi_level_per_eV_per_atom": 0.68, "unenhanced_sommerfeld_coefficient_mJ_per_K2_per_mol_of_atoms": 1.6, "density_g_per_cm3": 7.37, "volume_Å3_per_atom": 20.99, "magnetic_order": "none", "formation_energy_with_spin_orbit_eV_per_atom": -0.175, "band_gap_with_spin_orbit_eV": 0.0, "states_at_fermi_level_with_spin_orbit_per_eV_per_atom": 0.69, "dimensions_of_bonding": 2, "is_polar": false, "nearest_neighbours_Å": {"Ni–Te": 2.47}, "neighbours": {"Ni": "4 Te (3 at 2.47 and 1 at 2.51 Å) and 3 Ni at 2.61 Å [NiTe₄ tetrahedron, angles 101 to 117°]", "Te": "4 Ni (3 at 2.47 and 1 at 2.51 Å)"}, "lowest_mixture_of_other_formulas": [{"formula": "Ni3Te4", "space_group": "Fd-3m", "share_of_atoms": 0.583, "formation_energy_eV_per_atom": -0.23, "structure_is_by_analogy": true}, {"formula": "Ni3Te2", "space_group": "R32", "share_of_atoms": 0.417, "formation_energy_eV_per_atom": -0.168, "structure_is_by_analogy": true}], "energy_above_that_mixture_meV_per_atom": 22}, "measured": ["Measured on NiTe (P63/mmc): cohesive energy 660 kJ/mol (heats of formation).", "Measured on NiTe (P63/mmc): cohesive energy 660 kJ/mol, or 3.42 eV per atom (heats of formation).", "Measured on NiTe (NiAs type, P63/mmc): density 8.37 g/cm³ (powder, X-ray density).", "Measured on NiTe (imgreite, P63/mmc): density 8.47 g/cm³ (calculated from X-ray cell).", "Measured on NiTe (NiAs type, P63/mmc): density 8.08 g/cm³ (powder, pycnometry).", "Measured on NiTe (hexagonal, P63/mmc): formation enthalpy -35.6 kJ/mol, or -0.184 eV/atom (298 K).", "Measured on NiTe (NiAs type, P63/mmc): formation enthalpy -8.52 kcal/mol (298 K).", "Measured on NiTe (P63/mmc): volume 18.45 Å³/atom (diffraction).", "Measured on NiTe (P63/mmc): volume 18.15 Å³/atom (diffraction)."], "structure": {"cell": {"a": 3.821, "c": 19.919}, "sites": [["Ni", "6c", 0, 0, 0.1316], ["Te", "6c", 0, 0, 0.2577]], "relaxed_in": "r²SCAN+rVV10", "before_relaxation": {"source": "a calculated one from the Materials Project", "space_group": "R-3m", "cell": {"a": 3.86, "c": 20.058}, "sites": [["Ni", "6c", 0, 0, 0.1313], ["Te", "6c", 0, 0, 0.256]]}}, "notes_on_the_results": {"notes": ["Through its 4 Te, Ni shares edges with 3 Ni, and corners with 6 Ni (Ni–Te–Ni 101°).", "The strongest bonds, judged by their lengths, form layers, and the shortest contact between those is Te–Te at 3.73 Å.", "The crystal lies 26 meV per atom above another structure of this formula, one built by analogy with a form of NiSe, in space group R3m. That structure has a formation energy of −0.208 eV per atom and 18.8 Å³ per atom, and is listed with 6 atoms in its primitive cell. On its own mesh of k-points, that structure's gap is zero in r²SCAN+rVV10.", "The Ni₃Te₂ in the mixture lies 9 meV per atom below a measured form, which is in space group P2_1/m (COD 1533591).", "The relaxed crystal is itself among the listed phases, one from the Materials Project, and the Materials Project or the COD lists a sample in its space group.", "No lower state came from starting with parallel or opposed spins."]}, "run_times": {"relaxation_and_ground_state": ["r²SCAN+rVV10 single point, 8 runs: from 5 s to 12 s (both of those: 4 atoms, 400 k-points, spin-polarised, light settings) on 4 vCPUs (AMD EPYC), summing to 65 s.", "r²SCAN+rVV10 single point, 2 runs (8 atoms, 200 k-points, spin-polarised, light settings): 6 to 7 s each on 16 vCPUs (AMD EPYC).", "r²SCAN+rVV10 relaxation (4 atoms, 500 k-points, 6 steps): 13 s on 4 vCPUs (AMD EPYC).", "r²SCAN+rVV10 relaxation (4 atoms, 2,916 k-points, 5 steps): 13 s on 16 vCPUs (AMD EPYC).", "r²SCAN+rVV10 single point with band energies (4 atoms, 500 k-points, bands at 300 k-points): 11 s on 4 vCPUs (AMD EPYC).", "r²SCAN+rVV10 single point with density of states (4 atoms, 1,728 k-points): 8 s on 4 vCPUs (AMD EPYC).", "r²SCAN+rVV10+SOC single point with density of states (4 atoms, 1,728 k-points): 12 s on 16 vCPUs (AMD EPYC).", "Together these used 17 vCPU-minutes."]}}